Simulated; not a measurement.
{"formula": "LaB2C2", "space_group": "I4/mcm", "property": "orbital make-up of the electronic states", "method": {"name": "r²SCAN, with Löwdin's projections of the states", "program": "our DFT code", "known_error": "In our tests on 61 crystals, our DFT code and VASP agreed within 0.05 eV on a centre and 1 point on a share nine times in ten, but another choice of orbitals often changes a share by 10 to 60% of itself, and typically moves a centre by 0.1 eV, or by 0.3 for an early metal's d and 0.7 for a metal's p."}, "notes": ["Our DFT code projects the states on free atoms' orbitals, made orthogonal by Löwdin's method, and our own script averages over energy, so counts and shares are approximate.", "A shell's centre is the mean energy of the middle 80% of its filled states, over all its element's atoms, and its marks are the means around their 10% and 90% points. Its count includes its share of the bonds, so a formally empty shell has one too.", "Energies are from the Fermi level, and states are counted down to −12 eV, or −17 for La 5d, B 2p and C 2p. A shell may have gaps between its marks, so its centre is a mean and needn't be a level. Weight in a distant band can pull a mark far out, and the centre too.", "Densities of states are of both spins, and are converged to about 5%, except beside narrow peaks and in dips. Those at the Fermi level are averaged over about 0.1 eV, so beside a steep edge they take in its tail.", "The rest of the states lies in shells that aren't named, such as most elements' outer s, or in no orbital, as between the atoms. Most metals' empty p shells aren't projected on, so their neighbours' counts and shares take in part of that weight.", "The d shell of La is wide enough to take in part of the neighbours' states, so its weight in the filled states and at the Fermi level can be too high.", "The f shell of La is empty in the free atom, so its count is mixed in from other states, and its weight in the filled states and at the Fermi level depends much on the projection."], "values": {"filled_shells": {"La 5d": {"electrons_per_atom": 1.7, "centre_eV": -4.05, "lower_mark_eV": null, "upper_mark_eV": -0.5}, "La 4f": {"electrons_per_atom": 0.2, "centre_eV": -2.54, "lower_mark_eV": -6.3, "upper_mark_eV": -0.3}, "B 2p": {"electrons_per_atom": 2.2, "centre_eV": null, "lower_mark_eV": null, "upper_mark_eV": -2.0}, "C 2p": {"electrons_per_atom": 3.3, "centre_eV": -5.01, "lower_mark_eV": -9.5, "upper_mark_eV": -2.4}}, "states_at_the_fermi_level_per_eV_per_atom": 0.16, "mean_states_per_eV_per_atom_in_ranges_from_the_fermi_level": {"−1.5 to 0 eV": 0.12, "−0.3 to 0 eV": 0.15, "0 to 0.3 eV": 0.19, "0 to 1.5 eV": 0.25}, "shares_at_the_fermi_level_percent": {"La 5d": 53, "B 2p": 19, "C 2p": 10, "La 4f": 9, "the rest": 8}, "states_at_the_fermi_level_per_eV_per_atom_of_its_element": {"La 5d": 0.42, "La 4f": 0.075, "B 2p": 0.074, "C 2p": 0.041}}, "structure": {"cell": {"a": 5.388, "c": 8.008}, "sites": [["La", "4a", 0, 0, 0.25], ["B", "8h", 0.1378, 0.6378, 0], ["C", "8h", 0.3389, 0.8389, 0]], "relaxed_in": "r²SCAN", "starting_structure": "a calculated one from the Alexandria database"}, "ground_state": {"method": "r²SCAN", "program": "our DFT code", "energy_above_hull_meV_per_atom": 0, "magnetic_order": "none"}, "notes_on_the_results": {"notes": ["Part of B 2p lies far down, among the s bands, which pull its lower mark down to −13.4 eV, and can pull its centre too, which comes out at −6.42 eV, so neither is given as a value.", "Part of La 5d lies far down, among the s bands, which pull its lower mark down to −11.6 eV, so that isn't given as a value.", "Within 1.5 eV of the Fermi level the density of states, per eV and atom and averaged over about 0.1 eV, is highest (0.46) at the upper end of that range. Within 1.5 eV of the Fermi level it is lowest (0.046) at the lower end of that range."]}, "run_times": {"this_property": ["Our DFT code, r²SCAN single point with density of states (10 atoms, 9×9×9 k-mesh, 16×16×16 k-mesh for the density of states): 13 s on 16 vCPUs (AMD EPYC)."]}}